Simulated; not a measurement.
{"formula": "CsTbP4O12", "space_group": "P2_1", "property": "elastic stiffness", "method": {"name": "r²SCAN, from the stresses under strains of about 1% with the atoms relaxed, at 0 K", "program": "our DFT code", "known_error": "In our tests of r²SCAN on semiconductors and insulators without moments, the bulk modulus was typically 6% from the measured one (167 crystals), and the shear modulus 4%, mostly too high (57)."}, "notes": ["The constants are the independent ones, in Voigt's notation, with x along a and y in the plane of a and b.", "The first three moduli are a polycrystal's, as Hill's means of Reuss's and Voigt's bounds, and they give the sound speeds and the Debye temperature. The hydrostatic bulk modulus is a single crystal's, in the limit of zero pressure. The minimum conductivity is Cahill's estimate of what vibrations alone would carry in the same solid fully disordered, at high temperature, and isn't the crystal's.", "An elastically stable crystal can still have unstable vibrations.", "With 4f held in the core, any softening from those electrons' order or their response to a strain is left out. In our tests on 19 such crystals of trivalent lanthanides, eight of them elements, the bulk modulus was typically 4% from the measured one.", "The remaining notes are on the crystal's structure and ground state.", "Tb is calculated as trivalent, with its 4f electrons held in the core, so their moment and levels are left out. Its PAW file is pslibrary's, regenerated with an added f projector that was set by agreement with VASP.", "Tb's filled 4f level can really lie above the anions' bands, and narrow the gap greatly.", "The gap in r²SCAN is usually too narrow, unless a real 4f level lies inside it."], "structure": {"cell": {"a": 7.035, "b": 9.087, "c": 8.718, "beta": 100.08}, "sites": [["Cs", "2a", 0.1712, -0.0048, 0.1777], ["Tb", "2a", 0.3006, 0.1597, 0.6971], ["P", "2a", 0.1423, 0.5268, 0.5396], ["P", "2a", 0.1876, 0.5861, 0.2232], ["P", "2a", 0.4177, 0.3875, 0.0667], ["P", "2a", 0.4429, 0.7689, 0.6225], ["O", "2a", 0.0176, 0.1344, 0.8186], ["O", "2a", 0.0461, 0.1041, 0.4966], ["O", "2a", 0.156, 0.3893, 0.6322], ["O", "2a", 0.2187, 0.4916, 0.381], ["O", "2a", 0.2188, 0.4625, 0.0987], ["O", "2a", 0.2931, 0.6393, 0.6346], ["O", "2a", 0.3465, 0.6959, 0.2364], ["O", "2a", 0.3473, 0.9143, 0.5919], ["O", "2a", 0.3691, 0.3142, 0.9143], ["O", "2a", 0.4173, 0.2158, 0.4742], ["O", "2a", 0.4205, 0.9955, 0.905], ["O", "2a", 0.4484, 0.2623, 0.1981]], "relaxed_in": "r²SCAN", "starting_structure": "a measured one from the Crystallography Open Database"}, "values": {"bulk_modulus_GPa": 57.8, "shear_modulus_GPa": 31.0, "young_modulus_GPa": 79.0, "poisson_ratio": 0.27, "elastically_stable": true, "elastic_constants_GPa": {"C11": 106, "C12": 43.9, "C13": 33.9, "C22": 101, "C23": 39.4, "C33": 84.4, "C44": 37.1, "C55": 30.1, "C66": 34.2, "C15": 2.4, "C25": 11.8, "C35": -2.8, "C46": 4.7}, "density_g_per_cm3": 3.68, "hydrostatic_bulk_modulus_GPa": 57.2, "bulk_modulus_bounds_GPa": [57.2, 58.4], "shear_modulus_bounds_GPa": [30.2, 31.9], "universal_anisotropy_index": 0.3, "bulk_over_shear_modulus": 1.86, "young_moduli_along_x_y_z_GPa": [82.5, 69.4, 64.2], "linear_compressibilities_along_x_y_z_per_TPa": [5.04, 4.99, 7.44], "longitudinal_sound_speed_km_per_s": 5.19, "transverse_sound_speed_km_per_s": 2.9, "mean_sound_speed_km_per_s": 3.23, "debye_temperature_K": 388, "minimum_lattice_thermal_conductivity_W_per_m_K": 1.0}, "ground_state": {"method": "r²SCAN", "program": "our DFT code", "energy_above_hull_meV_per_atom": 0, "magnetic_order_without_4f_moments": "none"}, "run_times": {"this_property": ["Our DFT code, r²SCAN relaxation in a fixed cell for the elastic constants, 9 runs (36 atoms, 36 k-points): from 29 s (4 steps) to 1.7 min (8 steps) on 16 vCPUs, summing to 8.8 min."]}}